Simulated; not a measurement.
{"formula": "Tl2PbZrSe4", "space_group": "C2/c", "property": "band gap under pressure", "method": {"name": "r²SCAN+rVV10, from cells of slightly less and more volume with the shape and atoms relaxed, at 0 K", "program": "dft", "known_error": "In our tests of r²SCAN on nine mostly stiff crystals without moments, the gap's dE/d ln V was on average 1.0 eV from the measured one and its dE/dP 7 meV per GPa, though a soft crystal's error per GPa can be many times that."}, "notes": ["The slopes leave out spin–orbit coupling, which can change them.", "The remaining notes are on the crystal's structure and ground state.", "Without spin–orbit coupling, the gap in r²SCAN+rVV10 of a compound of Pb, Bi or Po can be far wider than the real one, as it is in PbTe and Bi₂Te₃.", "With spin–orbit coupling a gap in r²SCAN+rVV10 is usually too narrow, so it needn't be nearer the real one than the gap without."], "structure": {"cell": {"a": 15.898, "b": 8.495, "c": 7.043, "beta": 109.02}, "sites": [["Tl", "8f", 0.2482, 0.1258, 0.2303], ["Pb", "4e", 0, 0.8772, 0.25], ["Zr", "4e", 0, 0.3761, 0.25], ["Se", "8f", 0.1002, 0.3954, 0.0032], ["Se", "8f", 0.1091, 0.1554, 0.4685]], "relaxed_in": "r²SCAN+rVV10", "starting_structure": "a measured one from the Crystallography Open Database"}, "values": {"gap_slope_with_pressure_meV_per_GPa": -62.7, "gap_slope_with_log_volume_eV": 2.73, "least_direct_gap_slope_with_log_volume_eV": 2.83, "hydrostatic_bulk_modulus_GPa": 43.5}, "ground_state": {"method": "r²SCAN+rVV10", "program": "dft", "energy_above_hull_meV_per_atom": 0, "band_gap_eV": 0.86, "band_gap_with_spin_orbit_eV": 0.59, "magnetic_order": "none"}, "notes_on_the_results": {"notes": ["With 2% less and more volume (steps of 0.02 in ln V), and the shape and atoms relaxed, the pressure changes by +0.91 and −0.83 GPa, which is a bulk modulus of 43.5 GPa. Each 1% of volume changes a by 0.36%, b by 0.27% and c by 0.34%, and the angles too.", "The r²SCAN+rVV10 gap changes by −58 meV when squeezed and by +51 meV when stretched, so dE/d ln V is 2.73 eV and dE/dP is −62.7 meV per GPa.", "The least direct gap changes by −58 meV when squeezed and by +55 meV when stretched, so its dE/d ln V is 2.83 eV and its dE/dP is −65.1 meV per GPa."]}, "run_times": {"this_property": ["r²SCAN+rVV10 relaxation in a fixed cell, 7 runs (16 atoms, 100 k-points): from 21 s (3 steps) to 46 s (6 steps) on 16 vCPUs (AMD EPYC), summing to 3.7 min.", "r²SCAN+rVV10 single point with band energies, 3 runs (16 atoms, bands at 31 k-points): from 9 s to 11 s (both of those: 24 k-points) on 16 vCPUs, summing to 31 s.", "Together these used 67 vCPU-minutes."]}}